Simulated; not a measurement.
{"formula": "Cs4Sc3PaSe8", "space_group": "R-3m", "property": "magnetic ground state among collinear orders", "method": {"name": "r²SCAN+rVV10", "program": "dft", "known_error": "On compounds of Ce, Yb and the actinides in our tests, it told rightly whether a magnet has a net moment or is an antiferromagnet in 29 of 41, and gave moments to 30 of 43 that have no magnetic order. Its competing phases and elements may have used any of our builds. Put on one zero, their energies agreed within 0.13 meV per atom in nine of ten, but about one magnetic run in fifty ended in another state."}, "notes": ["The moments are spins alone, and a site's is that within a sphere whose radius is about 0.4 of its atom's shortest bond.", "The values with spin–orbit coupling rest on a further run, with no atom moved and the spins started along c. All the others leave it out.", "Few compounds of Pa have been made, so a missing competing phase is likelier than usual.", "A partly filled 5f shell has several states in r²SCAN, and a calculation can end in one that is up to 0.1 eV per atom above the lowest, with another gap and another ranking of the magnetic orders.", "The moments on protactinium are the spins alone, without the orbital moment, which opposes the spin and is usually as large or larger. The real moments on protactinium, and their order, may be quite different, or they may vanish.", "r²SCAN+rVV10 can give a metal moments that are too large, or that the real one lacks, and can choose the wrong order."], "caution": "Some of these results are doubtful; see the notes after them.", "values": {"magnetic_order": "antiferromagnetic", "kind_of_order_is_decided_in_this_method": false, "net_moment_μB_per_formula_unit": 0.0, "site_moments_μB": {"Sc": [0.07, -0.07], "Pa": [1.03, -1.03]}, "with_spin_orbit": {"sizes_of_spin_moments_μB": {"Pa": 0.94}}, "without_it_on_the_same_k_points": {"sizes_of_spin_moments_μB": {"Pa": 1.03}}, "list_of_orders": [{"order": "the ground state's order (spins opposed in none of the Pa–Pa pairs at 8.14 Å and all at 9.53 Å)", "energy_meV_per_magnetic_atom": -2.7}, {"order": "parallel spins", "energy_meV_per_magnetic_atom": 0}, {"order": "spins opposed in 2/3 of the Pa–Pa pairs at 8.14 Å and 1/3 at 9.53 Å", "energy_meV_per_magnetic_atom": 2.2}, {"order": "spins opposed in 2/3 of the Pa–Pa pairs at 8.14 Å and 2/3 at 9.53 Å", "energy_meV_per_magnetic_atom": 2.5}]}, "structure": {"cell": {"a": 8.14, "c": 24.886}, "sites": [["Cs", "3a", 0, 0, 0], ["Cs", "9e", 0.5, 0, 0], ["Sc", "9d", 0.5, 0, 0.5], ["Pa", "3b", 0, 0, 0.5], ["Se", "6c", 0, 0, 0.2256], ["Se", "18h", 0.1611, 0.8389, 0.1055]], "relaxed_in": "r²SCAN+rVV10", "starting_structure": "a calculated one from the Alexandria database"}, "ground_state": {"method": "r²SCAN+rVV10", "program": "dft", "energy_above_hull_meV_per_atom": 13}, "notes_on_the_results": {"notes": ["By their coarse meshes of k-points, the list's energies can be several meV off.", "The magnetic order is undecided, since the lowest states are too close to rank with confidence. One of them has a net moment of 1.4 μB per formula unit, and the values are for another. Spins are parallel out to 8.14 Å, and opposed in all of the Pa–Pa pairs at 9.53 Å and in all at 12.54 Å. The spins form alternating (001) layers, 8.3 Å apart. With its spins parallel, the net moment is 1.44 μB per formula unit, which counts the spin outside the spheres too.", "This is the lowest state found from seven collinear starts. The list's distances and energies, per Pa, are from rougher runs with fewer k-points, on the structure relaxed from parallel spins. With the full k-points, and relaxed only where that promised a gain, this state lies 1.2 meV per Pa below parallel spins. Relaxing this order promised next to no gain, so its structure is the one to which the parallel start relaxed. The list leaves out the state without moments, which lies at +462.", "The ground state's Fermi level lies about 0.6 eV above a gap of about 1.6 eV, with 4 electrons between them for every 32 atoms. r²SCAN puts the filled 5f levels of protactinium too high and the empty ones too low, which can close a gap."]}}